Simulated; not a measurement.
{"formula": "Au2SCl2", "space_group": "P-1", "property": "relaxed structure and formation energy", "method": {"name": "r²SCAN+rVV10", "program": "dft", "known_error": "On layered crystals in our tests, it missed measured formation enthalpies by 0.08 eV per atom and volumes by 1.9% on average. Its competing phases and elements may have used any of our builds. Put on one zero, their energies agreed within 0.13 meV per atom in nine of ten, but about one magnetic run in fifty ended in another state."}, "notes": ["The values with spin–orbit coupling rest on a further run, with no atom moved. All the others leave it out.", "The hull is built from a list of measured and predicted phases of these elements, in the same method. Most of those were relaxed by a learned potential and then loosely by DFT, which in a few left the potential's cell as it was.", "In our tests the cohesive energies of 22 transition metals missed by 0.4 eV per atom on average, and a compound carries its elements' errors in proportion.", "A label such as Au1 counts that element's sites, in the structure's order.", "The formation energy is relative to fcc Au, orthorhombic S₈ and Cl₂ molecules.", "Our list of phases has no other structure of this formula, so none was compared."], "caution": "Some of these results are doubtful; see the notes after them.", "structure": {"cell": {"a": 3.554, "b": 7.143, "c": 9.097, "alpha": 83.76, "beta": 78.68, "gamma": 79.69}, "sites": [["Au", "2i", 0.0806, 0.3658, 0.3312], ["Au", "2i", 0.2347, 0.7427, 0.9946], ["S", "2i", 0.4037, 0.5061, 0.8274], ["Cl", "2i", 0.0622, 0.9616, 0.1816], ["Cl", "2i", 0.4242, 0.7637, 0.5023]], "relaxed_in": "r²SCAN+rVV10", "before_relaxation": {"source": "a calculated one from the Alexandria database", "space_group": "P-1", "cell": {"a": 3.666, "b": 7.452, "c": 10.127, "alpha": 80.4, "beta": 79.89, "gamma": 76.15}, "sites": [["Au", "2i", 0.1003, 0.3569, 0.3026], ["Au", "2i", 0.23, 0.7452, 0.9942], ["S", "2i", 0.4091, 0.5198, 0.8447], ["Cl", "2i", 0.0576, 0.9472, 0.1648], ["Cl", "2i", 0.3805, 0.7604, 0.5424]]}}, "values": {"formation_energy_eV_per_atom": -0.303, "energy_above_hull_meV_per_atom": 0, "cohesive_energy_eV_per_atom": 2.97, "band_gap_eV": 0.24, "gap_is_direct": false, "least_direct_gap_eV": 0.89, "density_g_per_cm3": 7.43, "volume_Å3_per_atom": 22.21, "magnetic_order": "none", "formation_energy_with_spin_orbit_eV_per_atom": -0.3, "band_gap_with_spin_orbit_eV": 0.26, "least_direct_gap_with_spin_orbit_eV": 0.9, "dimensions_of_bonding": 2, "is_polar": false, "nearest_neighbours_Å": {"Au–S": 2.32, "Au–Cl": 2.35}, "neighbours": {"Au1": "2 S at 2.36 and 2.45 Å and 2 Cl at 2.36 and 2.53 Å [AuS₂Cl₂ square, angles 85 to 95°]", "Au2": "3 S (1 at 2.32, 1 at 2.61 and 1 at 3.21 Å) and 2 Cl at 2.35 and 2.70 Å", "S": "5 Au (4 at 2.32 to 2.61 and 1 at 3.21 Å)", "Cl1": "2 Au at 2.35 and 2.70 Å (96° apart)", "Cl2": "2 Au at 2.36 and 2.53 Å (93° apart)"}, "shortest_distances_of_other_pairs_Å": {"Au–Au": 3.51}, "lowest_mixture_of_other_formulas": [{"formula": "AuSCl", "space_group": "R-3", "share_of_atoms": 0.6, "formation_energy_eV_per_atom": -0.275, "structure_is_by_analogy": true}, {"formula": "AuCl2", "space_group": "P-1", "share_of_atoms": 0.3, "formation_energy_eV_per_atom": -0.421, "structure_is_from": "the Materials Project"}, {"formula": "Au", "share_of_atoms": 0.1}], "energy_above_that_mixture_meV_per_atom": -11}, "notes_on_the_results": {"notes": ["DFT reaches this structure both by itself and after a learned potential has taken the relaxation's first steps. No distortion of lower symmetry was looked for, except any that an order of spins or orbitals brings, so the crystal may be unstable against one.", "With a gap as narrow as this crystal's, r²SCAN+rVV10 can put the wrong valley lowest, as it does in Ge.", "Through its 2 S and 2 Cl, Au1 shares edges with 3 Au, and corners with 4 Au (Au–S–Au 97 to 168°). Through its 3 S and 2 Cl, Au2 shares edges with 4 Au, and corners with 6 Au (Au–S–Au 75 to 168°).", "The strongest bonds, judged by their lengths, form layers, and the shortest contact between those is Cl–Cl at 3.48 Å.", "No moments survive from a start with parallel spins.", "The band gap is indirect, from the zone-boundary point k = (0, 0, 0.5) to a point near k = (−0.25, 0.32, 0.35). The least direct gap lies at a point near k = (0.09, −0.02, 0.15). Here k is in the reciprocal axes of the conventional cell.", "In r²SCAN+rVV10, a gap as narrow as this crystal's is often half the real one, or less."]}, "run_times": {"relaxation_and_ground_state": ["The learned potential PET-MAD, first guess at the structure, which DFT may not use (10 atoms): 12 s on 4 vCPUs (Intel Xeon).", "r²SCAN+rVV10 single point, 4 runs (10 atoms): from 5 s (48 k-points, spin-polarised) to 15 s (192 k-points) on 16 vCPUs, summing to 43 s.", "r²SCAN+rVV10 single point, 3 runs (10 atoms): from 9 s (56 k-points, light settings) to 24 s (36 k-points, spin-polarised) on 4 vCPUs (Intel Xeon), summing to 51 s.", "r²SCAN+rVV10 relaxation, 4 runs (10 atoms): from 7 s (48 k-points, 6 steps) to 17 s (96 k-points, 12 steps) on 16 vCPUs (AMD EPYC), summing to 41 s.", "r²SCAN+rVV10 single point with band energies, 3 runs (10 atoms, 108 k-points): from 7 s (bands at 97 k-points) to 22 s (bands at 321 k-points) on 16 vCPUs, summing to 37 s.", "r²SCAN+rVV10+SOC single point with band energies (10 atoms, 56 k-points, bands at 16 k-points): 18 s on 16 vCPUs (Intel Xeon).", "Together these used 41 vCPU-minutes."]}}